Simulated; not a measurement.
{"formula": "LiBaMoN3", "space_group": "Cmcm", "property": "spin–orbit splittings at the band edges", "method": {"name": "r²SCAN with spin–orbit coupling", "program": "dft", "known_error": "In our tests on 11 semiconductors with no atom heavier than tellurium, r²SCAN's split-off energies were typically 5% under the measured ones (in Carrier and Wei, arXiv:cond-mat/0403409), while its gaps are usually too narrow, and its spin splittings have had only one test against measurement (Sakano et al., arXiv:1205.3005)."}, "notes": ["The bands, and so the gap, were made self-consistent with spin–orbit coupling, with no atom moved.", "The crystal has an inversion, which with time reversal keeps every level twofold, so no band's spins are split.", "Coordinates of k are in the reciprocal axes of the conventional cell."], "structure": {"cell": {"a": 5.762, "b": 10.444, "c": 5.557}, "sites": [["Li", "4c", 0, 0.0674, 0.25], ["Ba", "4c", 0, 0.7751, 0.25], ["Mo", "4c", 0, 0.447, 0.25], ["N", "4c", 0, 0.275, 0.25], ["N", "8e", 0.2693, 0, 0]], "relaxed_in": "r²SCAN", "starting_structure": "a calculated one from the Alexandria database"}, "values": {"r²SCAN_gap_without_the_coupling_eV": 0.83, "r²SCAN_gap_with_the_coupling_eV": 0.84, "valence_top_at": "zone-boundary point k = (0, 1, 0)", "conduction_bottom_at": "Γ", "valence_spin_splitting_meV": 0, "valence_spin_splitting_coefficient_α_eV_Å": 0, "conduction_spin_splitting_meV": 0, "conduction_spin_splitting_coefficient_α_eV_Å": 0}, "ground_state": {"method": "r²SCAN", "program": "dft", "energy_above_hull_meV_per_atom": 29, "magnetic_order": "none"}, "notes_on_the_results": {"notes": ["Without the coupling, neither edge is a threefold level that lies clear of the other bands, so no split-off energy is given.", "The remaining notes are on the crystal's structure and ground state.", "At its size, the gap in r²SCAN is typically 20 to 40% too narrow, by our tests, and can be under half the real one."]}, "run_times": {"this_property": ["r²SCAN+SOC single point with band energies (12 atoms, 96 k-points, with a search for the band edges over many further k-points): 9 s on 16 vCPUs (Intel Xeon)."]}}